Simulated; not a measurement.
{"series": "A metal's adatom takes a ligand from the terrace and desorbs (the metal and its face: Ru on Ru(0001); the element that it takes: Cl; the atoms of that element that it already has: 0; the atoms of that element on the cell's terrace: 1)", "what_changes": "its other ligands, which are O atoms", "about": "These values are gathered from the members' own records, and the series may have further members that aren't given here. A pair of members is compared in the methods that have both. The methods disagree on it if two put it in opposite orders, each by more than any stated margin, and it's otherwise too close to tell if one is within that margin. Signs are counted likewise. A percentage is null where the mean size is within the margin. Agreement between methods doesn't show that they're right.", "quantities": [{"quantity": "the barrier to the ligand's uptake, from the lowest earlier minimum, in eV"}, {"quantity": "the reaction energy of the ligand's uptake, to the lowest adsorbed product found, in eV"}, {"quantity": "the desorption energy of the lowest adsorbed product found, in eV"}, {"quantity": "the reaction energy, to the product in the gas, in eV", "methods_and_checks": ["Plane-wave PAW DFT on slabs in the DFT code, with no zero-point terms. A learned potential proposed the structures, r²SCAN+rVV10 converged them, and any other method is a single point on those. This sort of step hasn't been checked against measurements. In a related check of 14 measured bonds of H, O, Cl and I atoms to metals, r²SCAN+rVV10 overbound by a mean 12% (28% in the four with a halogen), where RPBE erred by 5%. RPBE has no dispersion term, so can put a state that dispersion binds, as it does a large adsorbed molecule, far too high. The methods' agreement is therefore also counted without it."], "agreement": {"margin": 0.03, "all methods but RPBE": {"on_each_pair's_order": {"agree": 4, "disagree": 2}}, "all methods": {"on_each_pair's_order": {"agree": 3, "disagree": 3}}, "rev-vdW-DF2 against r²SCAN+rVV10": {"on_each_pair's_order": {"agree": 4, "disagree": 2}, "mean_difference": -0.25, "mean_absolute_difference_as_percent_of_the_mean_size": 6.6}, "RPBE against r²SCAN+rVV10": {"on_each_pair's_order": {"agree": 3, "disagree": 3}, "mean_difference": -1.96, "mean_absolute_difference_as_percent_of_the_mean_size": 33.0}}}]}